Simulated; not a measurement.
{"what": "the Si 2p and O 1s XPS lines at a defect", "defect": "a dangling bond on Si, backed by two Si and one O", "place": "0.5 Å into the Si from interface 4, the lower (001) face of Si under SiO₂", "stack": "Hf₀.₅Zr₀.₅O₂/SiO₂ on Si(001)", "series": ["XPS lines: the dangling bond left at site 114 in a stack of HfO₂/SiO₂ on Si(001), and in stacks of the same bonding, by the high-κ layer's share of Zr", "XPS lines: the dangling bonds of one stack, in a stack of Hf₀.₅Zr₀.₅O₂/SiO₂ on Si(001)"], "model": "The clean cell has 289 atoms and is 10.9 × 10.9 Å in the plane. It repeats 16 Å of Si, 6 Å of amorphous SiO₂, 10 Å of amorphous Hf₀.₅Zr₀.₅O₂ and 6 Å of amorphous SiO₂, with no vacuum. The cell is a periodic stack of 16 Å of Si(001), at its own r²SCAN lattice in the plane, and 10 Å of amorphous Hf₀.₅Zr₀.₅O₂, of about 7.5 g/cm³, with 6 Å of amorphous SiO₂ between them on each side. The channel's two faces have 24 Si–O and 4 Si–H bonds, and 2 Si–Si between their own atoms. The film has just enough oxygen to close every shell. The learned potentials NEP89 and PET-MAD melted the film and cooled it over about 160 ps, with restraints that kept the faces' chosen bonds, the layers and a small dipole, and kept it from crystallising. It was chosen from several such quenches for a clean gap and a weak field in the channel, in r²SCAN, as HfO₂/SiO₂ on Si(001), whose elements were then changed. r²SCAN made and undid 12 defects in it, to let it settle, and relaxed its atoms and its period. A real interface has many local structures, and this is only one model.", "method": "XPS binding energies by ΔSCF in VASP 6.6.1, with plane waves to 420 eV and PAW potentials, in the screened hybrid HSE06, the meta-GGA r²SCAN and the GGA PBEsol, each self-consistent. A binding energy is the total energy with one core electron taken from one atom, less the ground state's, with the atoms held. The valence electrons relax about the hole. The hole is spherical and has no spin, and the other core electrons are frozen, so there are no multiplets, spin–orbit splittings, satellites or widths. The structures were relaxed beforehand in our DFT code's HSE06. The runs have the one k-point (¼, ¼, ¼). The electron leaves the cell, and the hole's periodic images are removed by this study's own solution of Komsa and Pasquarello's model, with the layers' calculated optical permittivities. That leaves a lone hole at its nearest interface, with the thick layer on each side going on for ever, and with any layer of under 8.5 Å between them as it is. No layer has free carriers. The defect has the lowest form that a search found near its site, from starts that were built by rule or proposed by learned potentials. It's named as it was built, and its bonds show what it became. Only a few of the added and near atoms have a hole. Most near ones were picked for a bond to an added atom or for the largest change of their potential in our DFT code, so they aren't typical. Each charge has the spin that a search for lower electronic states found in our DFT code, and keeps it with the hole. Of the charges that stayed at the defect, those given are up to three that HSE06 has lowest as the Fermi level crosses the gap of Si, with the one at its top, and the neutral one of a bare O vacancy. None under −4 was tried, and those over +4 only for some impurities and added protons. The defect's own images are removed by that model too, with static permittivities, and its cell is lined up with the clean stack at the far atoms. The PAW files are H, Hf_sv_GW, O, Si_GW and Zr_sv. VASP's warning from BRMIX comes once, as a charged cell's run starts from neutral atoms' densities, and is harmless there. Where mixing didn't settle, a run went on by direct minimisation, and any error from FEXCP is that first try's.", "known_errors": "Against measurements, this study's HSE06 values (r²SCAN's at metals) were off on average by 0.32 eV (28.4%) in 55 shifts of atoms at interfaces or defects (with the right sign in 50 of the 51 of 0.3 eV or more), 0.33 eV (12.1%) in 16 shifts between layers (with the right sign in 16 of the 16 of 0.3 eV or more) and 0.42 eV (42% of a typical shift of 1 eV) in 38 lines counted from another element's or from a metal's Fermi level. Our marks are 25% with nine right signs in ten for each of the first two groups, and 0.5 eV for the third. By those, the first misses. Without GeO₂'s values, whose miss led us to change Ge's PAW file, the first group was 0.29 eV (26.6%) off, and the first misses. 49 more measured values have no calculated one. A measured peak's assignment to a bonding is itself often inferred, and some were measured on another shell, as Ga's and Ge's 3d. Of the shifts in the first two groups, Si's 36 were 0.20 eV (10.8%) off; O's 12 were 0.50 eV (32.1%) off. As a test of the frozen core, HSE06's shifts between gas molecules were set against all-electron ΔSCF in PySCF: Si 2p was, on average over 5 shifts, 0.26 eV (12%) too large; O 1s was, on average over 15 shifts, 0.02 eV (1%) off. In r²SCAN, a cell of twice the area moved six shifts in three clean stacks by up to 0.04 eV (4% of a shift of 1 eV), and a 4 × 4 mesh of k-points by up to 0.01. A shift between two layers includes this model's interface dipole. Its error can only be judged from the band offsets, which have the functional's own error too. In our DFT code's HSE06 its barrier for holes from Si into amorphous SiO₂, as a mean over its interfaces, is 0.60 eV (13%) under the median of 4 laboratories' measurements. Over this study's defects the size checks average 0.02, 0.03 and 0.07 eV at charges 0, ±1 and ±2 (about 9, 3 and 6% of the initial-state changes), though far-reaching forms have none. At ±3 and ±4, where few have one, the correction for the defect's images averages 0.4 eV (25%). No higher charge has one, so those are the least sure. ", "notes": ["An unpaired electron splits the lines of the atoms that it lies on, and the values are of the mean.", "A hole and its periodic images can pull an empty level under the filled ones, and the lowest state then has electrons in that level, which sudden photoemission need not put there. Where that happened or was likely, or the run didn't settle, the value is instead that of the state which direct minimisation reaches from the ground state's orbitals, with no empty bands, of which VASP warns. That is so in HSE06, r²SCAN and PBEsol for O270 in the clean stack, and in r²SCAN and PBEsol for O196 in the clean stack and O142 in the clean stack.", "No value is given where it wasn't run, as r²SCAN's hole had drawn electrons into an empty level. That is so in HSE06 for Si4 in charge +1 and Si4 in charge 0.", "No value is given where the hole pulls an empty level under the filled ones, and draws electrons into it, which sudden photoemission need not do. That is so in r²SCAN and PBEsol for Si4 in charge +1, O110 in charge +1 and Si4 in charge 0, and in PBEsol for O110 in charge 0."], "conventions": "A shift is positive where the binding energy is higher, and counts from a layer's mean line in the clean stack: Si 2p from that of the Si and O 1s from that of the amorphous SiO₂ between interfaces 1 and 2. A mean line is that of the layer's regular inner atoms, with their mean initial state and the mean screening of up to three of them. A shift's initial-state part is that of the core's Kohn–Sham level in the ground state, and its final-state part is the rest, which comes from how the hole is screened. Each binding energy is calculated as a difference from the same line in a gas, and put on an absolute scale by the measured Si 2p at 107.3 eV in SiH₄ (as given in Ozaki, arXiv:1607.05544, 2016) and O 1s at 539.9 eV in H₂O (as given in Huang, J. Chem. Theory Comput., 20, 7990, 2024). A shift uses no measured value. The valence edge of Si is its bulk's, at the layer's middle in the clean stack, in each functional's own bands, and a crystal's includes spin–orbit coupling. Its distance from this cell's last filled level is our DFT code's, with r²SCAN's for PBEsol. A measurement from the Fermi level is higher by that level's height over the edge. An IAO charge is an atom's charge in our DFT code's intrinsic atomic orbitals, in HSE06, without the hole. Atoms keep their numbers in the clean stack. A depth counts from the plane that divides two layers, which an interface's own atoms can lie on either side of. Interface 1 is the upper (001) face of Si under SiO₂. Interface 2 is the first interface of SiO₂ with Hf₀.₅Zr₀.₅O₂. Interface 3 is the second interface of SiO₂ with Hf₀.₅Zr₀.₅O₂. Interface 4 is the lower (001) face of Si under SiO₂. Added atoms follow the last. A change is an atom's binding energy with the defect, less its own in the clean stack. Places in Å count from the defect's centre, with z across the layers. A size check is what a cell of twice the area, relaxed again, would add to a line's initial-state part, going by the potential at that atom in our DFT code's HSE06. The values don't include it.", "mean_lines_of_the_clean_stack": [{"line": "Si 2p", "layer": "Si", "inner_atoms": 64, "of_which_a_hole_counts_in_the_mean": 1, "shift_eV": "the zero", "Si 2p binding energy from the valence edge of Si, eV": {"HSE06": 99.13, "r²SCAN": 99.28, "PBEsol": 99.59}, "standard_deviation_of_their_initial_state_shifts_in_PBEsol_eV": 0.07, "slope_of_the_layer's_initial_state_shifts_along_z_in_PBEsol_eV_per_nm": 0.03, "part of the line that is screening by the other layers, in the continuum model, eV": 0.02}, {"line": "Si 2p", "layer": "amorphous SiO₂ between interfaces 1 and 2", "inner_atoms": 9, "of_which_a_hole_counts_in_the_mean": 3, "shift_eV": {"HSE06": 3.72, "r²SCAN": 3.81, "PBEsol": 3.43}, "Si 2p binding energy from the valence edge of Si, eV": {"HSE06": 102.85, "r²SCAN": 103.09, "PBEsol": 103.02}, "standard_deviation_of_their_initial_state_shifts_in_PBEsol_eV": 0.22, "slope_of_the_layer's_initial_state_shifts_along_z_in_PBEsol_eV_per_nm": -0.39, "part of the line that is screening by the other layers, in the continuum model, eV": -0.54}, {"line": "O 1s", "layer": "amorphous SiO₂ between interfaces 1 and 2", "inner_atoms": 14, "of_which_a_hole_counts_in_the_mean": 3, "shift_eV": "the zero", "O 1s binding energy from the valence edge of Si, eV": {"HSE06": 531.98, "r²SCAN": 532.29, "PBEsol": 532.45}, "standard_deviation_of_their_initial_state_shifts_in_PBEsol_eV": 0.16, "slope_of_the_layer's_initial_state_shifts_along_z_in_PBEsol_eV_per_nm": -0.39, "part of the line that is screening by the other layers, in the continuum model, eV": -0.53}, {"line": "O 1s", "layer": "amorphous Hf₀.₅Zr₀.₅O₂", "inner_atoms": 27, "of_which_a_hole_counts_in_the_mean": 3, "shift_eV": {"HSE06": -1.46, "r²SCAN": -1.52, "PBEsol": -1.44}, "O 1s binding energy from the valence edge of Si, eV": {"HSE06": 530.52, "r²SCAN": 530.77, "PBEsol": 531.01}, "standard_deviation_of_their_initial_state_shifts_in_PBEsol_eV": 0.22, "slope_of_the_layer's_initial_state_shifts_along_z_in_PBEsol_eV_per_nm": 0.14, "part of the line that is screening by the other layers, in the continuum model, eV": 0.01}, {"line": "Si 2p", "layer": "amorphous SiO₂ between interfaces 3 and 4", "inner_atoms": 8, "of_which_a_hole_counts_in_the_mean": 3, "shift_eV": {"HSE06": 3.92, "r²SCAN": 4.01, "PBEsol": 3.6}, "Si 2p binding energy from the valence edge of Si, eV": {"HSE06": 103.05, "r²SCAN": 103.29, "PBEsol": 103.19}, "standard_deviation_of_their_initial_state_shifts_in_PBEsol_eV": 0.53, "slope_of_the_layer's_initial_state_shifts_along_z_in_PBEsol_eV_per_nm": -0.11, "part of the line that is screening by the other layers, in the continuum model, eV": -0.56}, {"line": "O 1s", "layer": "amorphous SiO₂ between interfaces 3 and 4", "inner_atoms": 16, "of_which_a_hole_counts_in_the_mean": 3, "shift_eV": {"HSE06": 0.0, "r²SCAN": -0.01, "PBEsol": -0.03}, "O 1s binding energy from the valence edge of Si, eV": {"HSE06": 531.97, "r²SCAN": 532.28, "PBEsol": 532.43}, "standard_deviation_of_their_initial_state_shifts_in_PBEsol_eV": 0.32, "slope_of_the_layer's_initial_state_shifts_along_z_in_PBEsol_eV_per_nm": -0.11, "part of the line that is screening by the other layers, in the continuum model, eV": -0.56}], "the_same_atoms_in_the_clean_stack": [{"atom": "Si4", "place": "0.5 Å into the Si from interface 4", "bonds_angstrom": {"H114": 1.487, "O110": 1.635, "Si10": 2.337, "Si15": 2.347}, "iao_charge": 0.7, "Si 2p shift, eV": {"HSE06": 1.06, "r²SCAN": 1.11, "PBEsol": 0.95}, "parts_of_PBEsol's_shift_eV": {"initial_state": 0.33, "final_state": 0.62}}, {"atom": "O110", "place": "at interface 4", "bonds_angstrom": {"Si3": 1.631, "Si4": 1.635}, "bond_angles_degrees": [148], "iao_charge": -0.9, "O 1s shift, eV": {"HSE06": -1.21, "r²SCAN": -1.19, "PBEsol": -1.16}, "parts_of_PBEsol's_shift_eV": {"initial_state": -0.14, "final_state": -1.02}}], "with_the_defect": [{"charge": "+1", "net_spin_moment_mu_B": 0, "Fermi levels at which our DFT code's HSE06 has it lowest of the charges that stayed at the defect, in eV over the valence edge of Si where that layer comes nearest, in a gap of 1.13 eV": [0.0, 0.25], "place": "1.0 Å into the Si from interface 4", "atoms_with_a_hole": [{"atom": "Si4", "which": "0.0 Å from the defect's centre", "place": "1.0 Å into the Si from interface 4", "bonds_angstrom": {"O110": 1.594, "Si10": 2.276, "Si15": 2.298}, "bond_angles_degrees": [110, 112, 131], "iao_charge": 0.85, "size_check_eV": -0.01}, {"atom": "O110", "which": "1.6 Å from the defect's centre", "place": "0.1 Å into the Si from interface 4", "bonds_angstrom": {"Si4": 1.594, "Si3": 1.671}, "bond_angles_degrees": [138], "iao_charge": -0.86, "O 1s shift, eV": {"HSE06": -0.49}, "change_eV": {"HSE06": 0.72}, "size_check_eV": -0.02}], "near_atoms_angstrom": {"Si4": [0.0, 0.0, 0.0], "O110": [-0.92, -1.0, -0.83], "Si10": [-1.18, 1.79, 0.77], "Si15": [1.78, -1.13, 0.92], "Si3": [-1.97, -2.26, -0.54], "Si19": [-2.42, 0.22, 2.1], "Si20": [0.38, -2.51, 2.25], "Si18": [0.36, 3.03, 2.1], "Si28": [-1.02, -1.09, 3.5], "Si23": [3.13, 0.33, 2.17], "Si11": [-3.72, -1.13, 0.62], "Si12": [-0.92, -3.83, 0.8], "Si7": [3.29, -2.32, -0.45], "O113": [-2.09, -2.96, -1.98], "Si1": [-2.39, 3.4, -0.53], "Si29": [1.7, 1.65, 3.49], "O117": [2.84, -2.9, -1.89]}, "PBEsol's initial-state changes of the near atoms' lines, with no hole, eV": {"Si4 2p": 1.33, "O110 1s": 0.94, "Si10 2p": 0.65, "Si15 2p": 0.6, "Si3 2p": 0.42, "Si19 2p": 0.49, "Si20 2p": 0.39, "Si18 2p": 0.3, "Si28 2p": 0.31, "Si23 2p": 0.28, "Si11 2p": 0.29, "Si12 2p": 0.26, "Si7 2p": 0.35, "O113 1s": 0.25, "Si1 2p": 0.34, "Si29 2p": 0.25, "O117 1s": 0.25}}, {"charge": "0", "net_spin_moment_mu_B": 1, "hirshfeld_spins_in_dft's_HSE06": {"Si4": 0.59}, "Fermi levels at which our DFT code's HSE06 has it lowest of the charges that stayed at the defect, in eV over the valence edge of Si where that layer comes nearest, in a gap of 1.13 eV": [0.25, 1.1], "place": "0.5 Å into the Si from interface 4", "atoms_with_a_hole": [{"atom": "Si4", "which": "0.0 Å from the defect's centre", "place": "0.5 Å into the Si from interface 4", "bonds_angstrom": {"O110": 1.639, "Si10": 2.335, "Si15": 2.343}, "bond_angles_degrees": [103, 104, 116], "iao_charge": 0.53, "size_check_eV": 0.0}, {"atom": "O110", "which": "1.6 Å from the defect's centre", "place": "at interface 4", "bonds_angstrom": {"Si3": 1.635, "Si4": 1.639}, "bond_angles_degrees": [149], "iao_charge": -0.89, "O 1s shift, eV": {"HSE06": -1.29, "r²SCAN": -1.27}, "change_eV": {"HSE06": -0.08, "r²SCAN": -0.08}, "size_check_eV": 0.0}], "near_atoms_angstrom": {"Si4": [0.0, 0.0, 0.0], "O110": [-1.09, -1.13, -0.47], "Si10": [-1.3, 1.55, 1.17], "Si15": [1.53, -1.22, 1.29], "Si3": [-2.1, -2.35, -0.08], "Si19": [-2.59, 0.12, 2.54], "Si20": [0.23, -2.61, 2.67], "Si18": [0.16, 2.86, 2.52], "Si23": [2.92, 0.17, 2.59], "Si7": [3.09, -2.44, 0.04], "Si1": [-2.52, 3.21, -0.04], "O113": [-2.3, -3.11, -1.5], "O115": [2.96, 2.65, -1.34], "Si11": [-3.87, -1.26, 1.08], "O155": [-1.77, -1.39, -3.59], "Si28": [-1.2, -1.22, 3.92], "Si12": [-1.09, -3.95, 1.25]}, "PBEsol's initial-state changes of the near atoms' lines, with no hole, eV": {"Si4 2p": 0.11, "O110 1s": 0.09, "Si10 2p": 0.07, "Si15 2p": 0.05, "Si3 2p": 0.03, "Si19 2p": 0.02, "Si20 2p": 0.0, "Si18 2p": 0.01, "Si23 2p": 0.0, "Si7 2p": 0.0, "Si1 2p": 0.0, "O113 1s": 0.02, "O115 1s": -0.02, "Si11 2p": 0.01, "O155 1s": 0.0, "Si28 2p": 0.0, "Si12 2p": 0.01}}, {"charge": "−1", "net_spin_moment_mu_B": 0, "Fermi levels at which our DFT code's HSE06 has it lowest of the charges that stayed at the defect, in eV over the valence edge of Si where that layer comes nearest, in a gap of 1.13 eV": [1.1, 1.13], "place": "0.1 Å into the Si from interface 4", "atoms_with_a_hole": [{"atom": "Si4", "which": "0.0 Å from the defect's centre", "place": "0.1 Å into the Si from interface 4", "bonds_angstrom": {"O110": 1.697, "Si10": 2.417, "Si15": 2.43}, "bond_angles_degrees": [94, 95, 99], "iao_charge": 0.2, "Si 2p shift, eV": {"HSE06": -0.57, "r²SCAN": -0.5, "PBEsol": -0.42}, "parts_of_PBEsol's_shift_eV": {"initial_state": -0.71, "final_state": 0.29}, "change_eV": {"HSE06": -1.63, "r²SCAN": -1.61, "PBEsol": -1.37}, "parts_of_PBEsol's_change_eV": {"initial_state": -1.04, "final_state": -0.33}, "size_check_eV": 0.0}, {"atom": "O110", "which": "1.7 Å from the defect's centre", "place": "at interface 4", "bonds_angstrom": {"Si3": 1.608, "Si4": 1.697}, "bond_angles_degrees": [160], "iao_charge": -0.9, "O 1s shift, eV": {"HSE06": -2.3, "r²SCAN": -2.22, "PBEsol": -2.07}, "parts_of_PBEsol's_shift_eV": {"initial_state": -0.82, "final_state": -1.25}, "change_eV": {"HSE06": -1.09, "r²SCAN": -1.03, "PBEsol": -0.91}, "parts_of_PBEsol's_change_eV": {"initial_state": -0.68, "final_state": -0.23}, "size_check_eV": 0.0}], "near_atoms_angstrom": {"Si4": [0.0, 0.0, 0.0], "O110": [-1.2, -1.2, -0.1], "Si10": [-1.28, 1.39, 1.51], "Si15": [1.36, -1.2, 1.62], "Si3": [-2.17, -2.4, 0.34], "Si7": [2.98, -2.48, 0.49], "Si19": [-2.63, 0.08, 2.94], "O155": [-1.86, -1.49, -3.16], "O115": [2.91, 2.59, -0.9], "Si18": [0.06, 2.76, 2.92], "Si1": [-2.57, 3.1, 0.41], "Si20": [0.19, -2.64, 3.06], "Si23": [2.81, 0.07, 2.98], "O113": [-2.41, -3.22, -1.06], "O117": [2.61, -3.12, -0.98], "O152": [0.95, 3.36, -2.46], "O109": [-1.34, 4.14, 0.12]}, "PBEsol's initial-state changes of the near atoms' lines, with no hole, eV": {"Si4 2p": -1.04, "O110 1s": -0.68, "Si10 2p": -0.49, "Si15 2p": -0.47, "Si3 2p": -0.38, "Si7 2p": -0.3, "Si19 2p": -0.32, "O155 1s": 0.0, "O115 1s": -0.18, "Si18 2p": -0.29, "Si1 2p": -0.31, "Si20 2p": -0.32, "Si23 2p": -0.28, "O113 1s": -0.17, "O117 1s": -0.23, "O152 1s": -0.15, "O109 1s": -0.24}}], "agreement_of_the_functionals_on_the_changes": {"margin": 0.1, "all methods": {"on_each_atom's_sign": {"agree": 2, "disagree": 0, "too_close_to_tell": 1}, "on_each_pair's_order": {"agree": 3, "disagree": 0}}, "r²SCAN against HSE06": {"on_each_atom's_sign": {"agree": 2, "disagree": 0, "too_close_to_tell": 1}, "on_each_pair's_order": {"agree": 3, "disagree": 0}, "mean_difference": 0.0267, "mean_absolute_difference_as_percent_of_the_mean_size": 2.9, "mean_absolute_difference_in_changes_between_atoms_as_percent_of_their_mean_size": 3.9}, "PBEsol against HSE06": {"on_each_atom's_sign": {"agree": 2, "disagree": 0}, "on_each_pair's_order": {"agree": 1, "disagree": 0}, "mean_difference": 0.22, "mean_absolute_difference_as_percent_of_the_mean_size": 16.2, "mean_absolute_difference_in_changes_between_atoms_as_percent_of_their_mean_size": 14.8}}, "median minutes for one hole on 32 CPUs, with each functional starting from the last one's orbitals": {"PBEsol": 7.8, "r²SCAN": 8.8, "HSE06": 59.3}, "run_times": ["single points of the ground state in VASP, in PBEsol, then r²SCAN, then HSE06, 4 runs (288 to 289 atoms): 5,773 to 12,544 s each on 32 vCPUs (AMD EPYC, Intel Xeon).", "single points with a core hole in VASP, in PBEsol, then r²SCAN, then HSE06, 22 runs (288 to 289 atoms): 2,794 to 9,223 s each on 32 vCPUs (AMD EPYC, Intel Xeon).", "single points with a core hole and no empty bands in VASP, from PBEsol's ground state, in PBEsol, then r²SCAN, then HSE06 (289 atoms): 13,271 s on 32 vCPUs (AMD EPYC).", "single points with a core hole and no empty bands in VASP, from PBEsol's ground state, in PBEsol, then r²SCAN, 3 runs (288 to 289 atoms): 1,214 to 3,277 s each on 32 vCPUs (AMD EPYC).", "single points with a core hole in VASP, in PBEsol, then r²SCAN, 2 runs (288 atoms): 1,704 to 3,257 s each on 32 vCPUs (AMD EPYC, Intel Xeon)."]}